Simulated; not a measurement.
{"formula": "Be(H2PO2)2", "space_group": "P4_12_12", "property": "point defect", "of": {"defect": "O vacancy", "site": ["O", "8b", 0.0617, 0.7113, 0.9715]}, "method": {"name": "r²SCAN+rVV10 supercell at one k-point, searched from several starting structures in PBEsol, corrected for its size, and set against HSE06's band edges", "program": "VASP 6.6.1, with our DFT code for the band edges and the permittivity, and pydefect 0.10.1 for the correction", "known_error": "Seven anion vacancies' levels were 0.6 eV from measured ones on average; formation energies were 0.5 eV off for Schottky and Frenkel pairs, nearly all in halides, and a like calculation of neutral oxygen vacancies was 0.8 eV off."}, "notes": ["Charges from +2 to −2 were calculated, in a supercell of 176 atoms whose images lie 10.0 Å apart. There, at one mean-value k-point, away from Γ, VASP relaxed 15 defect structures with PBEsol, and then, with r²SCAN+rVV10, the best at each charge that the defect held. A relaxation stops, often at its first step in the second functional, once it is predicted to gain under 4 meV more in the first or 8 meV in the second, and that gain is counted. One that runs out of steps may have up to 50 meV left. The size correction (after Kumagai and Oba) uses a static permittivity of 3.9 to 4.2 by axis. Of two sites it is on the one that is lowest at a charge of +2, by 0.04 eV in PBEsol. Its other charges were started only there, and on another site its levels may differ.", "The remaining notes are on the crystal's structure and ground state.", "The gap in r²SCAN+rVV10 is typically 20 to 30% too narrow, by our tests."], "caution": "Some of these results are doubtful; see the notes after them.", "structure": {"cell": {"a": 4.998, "c": 19.024}, "sites": [["Be", "4a", 0.01, 0.01, 0], ["H", "8b", 0.0075, 0.1623, 0.1851], ["H", "8b", 0.018, 0.4378, 0.3543], ["P", "8b", 0.0036, 0.4411, 0.1752], ["O", "8b", 0.0565, 0.2197, 0.9362], ["O", "8b", 0.0617, 0.7113, 0.9715]], "relaxed_in": "r²SCAN+rVV10", "starting_structure": "a measured one from the Crystallography Open Database"}, "values": {"host_band_gap_eV": 7.52, "stable_charges": [2, 0], "further_charges_may_be_stable": true, "transition_levels": [{"charges": "+2/0", "above_valence_band_eV": 2.55, "below_conduction_band_eV": 4.97}], "formation_energy_with_fermi_level_at_valence_band_top_eV": {"+2": -3.77, "+1": -0.61, "0": 1.33}, "formation_energy_with_fermi_level_in_mid_gap_eV": 1.33, "growth_for_these_energies": {"chemical_potentials_from_elements_at_0_K_eV": {"O": -3.26}, "in_equilibrium_with": ["the phases into which the crystal would decompose, in its place", "solid PH₃ from our own calculations", "solid BeP₂O₆ from the Materials Project", "solid Be₃(PO₄)₂·2H₂O from the Materials Project", "solid P₁₅H (structure by analogy)"]}}, "ground_state": {"method": "r²SCAN+rVV10", "program": "our DFT code", "energy_above_hull_meV_per_atom": 32, "magnetic_order": "none"}, "notes_on_the_results": {"notes": ["Aligned by the mean electrostatic potential, HSE06's valence-band top lies 0.71 eV below r²SCAN+rVV10's, and its conduction-band bottom 0.39 eV above r²SCAN+rVV10's, whose gap is 6.42 eV with the supercell's settings. Unless it is said below, a deep level stays put while those edges move, so its depth changes by that edge's shift.", "The level (+2/0) takes more than one electron at once (negative U), and there the charge +1 lies 0.61 eV higher.", "At a charge of +2, one H atom nearby moves 1.1 Å, and then has 1 P at 1.39 Å, while 3 other H atoms move 0.6 to 0.9 Å. At a charge of 0, its nearest P (at first 1.51 Å away) moves about 0.5 Å inwards, and its nearest Be (at first 1.61 Å away) moves about 0.05 Å outwards. At a charge of −2, one H atom nearby moves 2.1 Å towards the site, and then has 1 P at 1.50 Å, while one other H atom moves 1.1 Å.", "By these energies the crystal can't form from H₂ and O₂ at 1000 K and 1 bar (−0.71 eV for H and −1.10 eV for O), so, of the growths that its competing phases allow, the one that needs the least of those gases is taken, whether or not it is the best. These energies put the crystal 32 meV per atom above its competing phases of other formulas, so it is taken as level with them, which narrows the chemical potentials' range or fixes them.", "The following capture's numbers are only for information, and aren't settled, since the energy of one of its two charges isn't. At a charge of −2 the defect can capture a hole from the valence-band top, which frees 6.40 eV. The atoms then move, by 5.0 amu^½ Å in mass-weighted distance, and give 2.03 eV to phonons, so the emission peaks at 4.38 eV. Of that relaxation, 0.19 eV is the correction for the cell's size, mostly for the ions' polarisation beyond it. The motion and its forces are only those within the cell. By the forces that set off that motion, the phonons' mean energy is 70 meV, and so the Huang–Rhys factor is 29. That makes the band 0.88 eV wide at half its height in the cold, and 0.95 eV at 300 K. The two states' parabolas cross 2.4 eV up, which is the classical barrier to capture without light. Any error in HSE06's gap passes into these energies. This capture is at the level (−1/−2), 6.40 eV above the valence-band top and 1.11 eV below the conduction-band bottom. That isn't among the levels above, since the state at a charge of −1 misses being stable by 0.23 eV where it comes nearest. In that state, with one unpaired electron and 40% of the atoms' spin on one P, one H atom nearby moves 1.2 Å towards the site, and then has 1 P at 1.55 Å.", "At a charge of +1 at least one starting structure didn't settle, or rearranged the whole cell, and is left out.", "At a charge of −2, but for the move of the conduction-band bottom to HSE06's, electrons are bound hardly more deeply than in the perfect crystal, if at all, and may lie on the host. So that charge isn't counted. Whether a charge more negative than 0 is stable isn't known, since that turns on an energy that this method can't give.", "These numbers aren't settled, and are only for information. With the Fermi level at the valence-band top, the formation energy came out at 8.18 eV at a charge of −1 and 14.59 eV at −2. Counted from the valence-band top, the runs put the level (0/−2) at 6.63 eV.", "With the Fermi level less than 1.88 eV above the valence-band top its energy is below zero, so it would form until it had pushed the Fermi level back.", "Only the nearest neighbours are listed, so longer bonds may be left out. HSE06 often makes so wide a gap too narrow, by a few tenths of an eV or, in the widest, by over 2 eV, so levels may lie further from one edge or both than is given, and one just inside the true gap may be missed. The edges' error also passes into the formation energies of charged states, and of those with a shallow or localised carrier.", "The remaining notes are on the crystal's structure and ground state.", "Its volume ends 6% smaller than in the measured structure from which it began. The calculation leaves out thermal and zero-point expansion."]}, "run_times": {"this_property": ["Our DFT code, r²SCAN single point (44 atoms, 32 k-points): 18 s on 4 vCPUs (AMD EPYC).", "Our DFT code, r²SCAN single point (44 atoms, 98 k-points): 16 s on 16 vCPUs (AMD EPYC).", "Our DFT code, r²SCAN single point with band energies (44 atoms, 32 k-points, bands at 26 k-points): 21 s on 16 vCPUs (AMD EPYC).", "Our DFT code, r²SCAN single point with band energies (44 atoms, 32 k-points, bands at 3 k-points): 21 s on 4 vCPUs (AMD EPYC).", "Our DFT code, HSE06 single point (44 atoms, 16 k-points): 65 s on 16 vCPUs (Intel Xeon).", "Our DFT code, r²SCAN single point with band energies (44 atoms, 36 k-points, bands at 4 k-points): 23 s on 4 vCPUs (Intel Xeon).", "Our DFT code, r²SCAN DFPT Γ-point phonons, permittivity and Born charges with their ground state (44 atoms, 32 k-points, further k-points of its own for the field's response): 2.6 min on 16 vCPUs (Intel Xeon).", "pydefect, finite-size charge corrections, 17 runs: 2 to 5 s each on 4 vCPUs, summing to 48 s.", "Its runs, timed or not, include those on the perfect crystal, and any on an element, but not those behind its hull of competing phases."]}}